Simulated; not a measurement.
{"material": "amorphous Si₅₈Al₁₅B₁₄Sr₁₃ oxynitride with 50% N", "nominal_atomic_percent": {"Al": 6.3, "B": 5.88, "N": 28.99, "O": 28.99, "Si": 24.37, "Sr": 5.46}, "how_its_cells_were_made": "The learned potential PET-MAD-S 1.6 cooled 6 melts of about 100 atoms (starting temperature 3900 to 4300 K) at 110 to 120 K/ps, with its pressure corrected to DFT's, to 45% of their starting temperature, and then to 300 K in a few ps. VASP, in r²SCAN+rVV10 without spin, then relaxed each glass's atoms and volume at 0 K. Springs kept the hot anions from pairing. So fast a quench leaves more disorder than a real glass has, and the composition may really crystallise or unmix.", "caution": "Some of these results are doubtful; see the notes after them.", "cell": "Number 1 of 6. One cell's values scatter about the glass's.", "atoms_in_the_cell": {"Al": 7, "B": 6, "N": 29, "O": 29, "Si": 24, "Sr": 5}, "structure": {"method": "A learned potential's quench, last relaxed in r²SCAN+rVV10 by our DFT code.", "cubic_cell_side_angstrom": 10.854, "positions_angstrom": {"Al": [[1.04, 5.75, 9.65], [7.46, 7.68, 6.3], [0.95, 0.58, 0.81], [9.34, 2.15, 1.11], [4.75, 5.29, 2.67], [3.9, 5.08, 8.63], [7.58, 4.81, 9.28]], "B": [[4.58, 8.05, 2.95], [2.93, 9.34, 1.58], [7.36, 5.78, 2.59], [8.66, 1.92, 9.23], [10.49, 9.54, 4.43], [2.58, 3.68, 3.74]], "N": [[1.48, 3.8, 2.88], [1.4, 5.27, 0.54], [8.99, 8.08, 7.3], [2.38, 3.23, 5.13], [2.98, 6.46, 9.6], [5.79, 10.74, 0.84], [3.59, 9.13, 8.47], [9.65, 2.06, 10.11], [5.81, 8.24, 2.14], [3.67, 8.78, 0.44], [0.18, 4.65, 6.2], [7.99, 9.89, 2.37], [7.92, 6.62, 9.45], [6.33, 3.41, 6.62], [10.31, 0.78, 1.83], [7.67, 1.63, 8.4], [9.72, 10.85, 4.44], [5.78, 5.51, 8.46], [8.67, 4.13, 7.92], [0.18, 8.79, 5.44], [7.03, 8.63, 4.73], [1.31, 2.44, 0.23], [4.47, 6.83, 3.67], [6.62, 4.71, 2.37], [3.6, 9.16, 2.89], [7.6, 1.88, 1.86], [3.53, 3.96, 10.05], [6.19, 8.15, 7.62], [5.73, 0.13, 3.68]], "O": [[0.54, 0.0, 10.04], [2.31, 5.94, 5.19], [0.59, 9.28, 7.98], [7.28, 5.99, 6.03], [8.02, 6.87, 2.87], [3.83, 7.78, 6.17], [0.36, 4.15, 9.06], [5.26, 2.66, 1.09], [9.6, 10.65, 7.02], [2.7, 4.68, 7.47], [3.15, 0.43, 4.75], [6.02, 8.26, 10.21], [7.3, 0.13, 5.97], [1.86, 10.14, 1.49], [3.72, 1.2, 10.42], [7.35, 3.88, 10.76], [4.23, 5.77, 1.12], [10.63, 6.58, 8.87], [9.62, 8.81, 9.78], [10.65, 2.32, 7.71], [3.71, 1.0, 2.23], [1.96, 1.97, 8.76], [1.39, 8.35, 10.2], [10.45, 9.08, 3.09], [4.75, 5.34, 5.86], [5.02, 10.03, 6.23], [8.74, 2.17, 5.89], [10.08, 3.68, 1.54], [3.92, 3.95, 3.36]], "Si": [[9.28, 7.4, 8.86], [0.86, 3.85, 1.35], [0.31, 9.36, 9.59], [10.26, 9.11, 6.87], [4.62, 1.17, 0.9], [6.83, 0.32, 2.21], [9.59, 10.46, 2.72], [1.89, 4.52, 6.09], [5.34, 9.0, 0.66], [3.07, 5.34, 0.14], [6.14, 5.06, 6.69], [6.37, 7.14, 8.99], [4.62, 8.73, 7.23], [6.74, 3.28, 1.27], [2.77, 2.49, 10.1], [7.23, 8.45, 3.05], [6.23, 10.12, 5.11], [8.86, 0.55, 5.8], [0.37, 2.41, 9.33], [7.78, 2.84, 7.17], [10.34, 3.98, 7.56], [3.0, 8.23, 9.78], [3.84, 6.52, 5.2], [3.92, 10.77, 3.46]], "Sr": [[7.49, 10.11, 8.8], [0.2, 6.56, 4.23], [4.72, 2.45, 5.07], [2.29, 0.08, 7.03], [0.08, 2.51, 4.39]]}}, "density": {"method": "The volume that VASP's r²SCAN+rVV10 gave after the learned potential's quench.", "known_error": "It was 4% from the measured density (root mean square) in 45 oxide glasses and dense films.", "g_per_cm3": 2.9}, "thermal_conductivity": {"method": "Calculated by the harmonic theory of Allen and Feldman, in r²SCAN+rVV10 without spin, by our plane-wave PAW DFT code. That relaxed the cell's atoms again at its volume, to 0.003 eV/Å, and found its force constants by perturbation theory, at 500 eV and Γ. They were interpolated to 4×4×4 wavevectors, with the long-ranged forces of the Born charges. A mode's diffusivity sums its couplings to the others by the heat flux, and we gave that sum's delta function a Gaussian's standard deviation of 1.6 meV, which is four spacings of the lower half of the modes. The modes have Bose–Einstein statistics, and the structure is frozen at every temperature. Anharmonicity, the long free paths of sound waves, any electrons' heat and a film's interfaces are left out.", "known_error": "It usually reads low, and it failed its check on films. For about 55 bulk oxide glasses at room temperature, it gave a median 0.8 of the measured value, and 0.65 to 1.1 for eight in ten. About a quarter of those were measured as diffusivities, which we multiplied by our own heat capacities. For 19 oxide and nitride films the median was 0.8 too, but that range was 0.5 to 1.6, and it predicted the changes between one laboratory's films no better than assuming none. In–Zn and In–Ga–Zn oxides read 0.45 to 0.75, and no oxide of Hf or Zr could be checked. Other temperatures are nearly unchecked, and the cold values can be much lower still, as Si₃N₄'s was at 100 K.", "at_300_k_w_per_m_k": 0.893, "along_x_y_and_z_at_300_k_w_per_m_k": [0.845, 0.926, 0.907], "by_temperature_w_per_m_k": {"100 K": 0.387, "150 K": 0.578, "200 K": 0.716, "250 K": 0.817, "300 K": 0.893, "400 K": 0.995, "500 K": 1.06, "600 K": 1.1}}, "dielectric_response": {"method": "Perturbation theory in r²SCAN+rVV10 by our DFT code, on a shifted 2×2×2 mesh, with the ions' part from the harmonic modes at Γ. One soft mode can dominate that part in a cell.", "known_error": "These weren't themselves checked against measurements. In 356 oxide cells both constants were a median 2% above those of a method in VASP, whose static constant erred by about 25% against measured oxides. That one was 1.6 to 1.8 times too high for five of nine films with much La or Zr, and only 0.4 to 0.6 of the four highest measured constants, those of Nb₂O₅, SrTa₂O₆, LaLuO₃ and a bismuth borate.", "electronic_dielectric_constant": 3.1, "static_dielectric_constant": 8.47, "mean_born_charges_e": {"Al": 2.71, "B": 1.86, "N": -2.19, "O": -1.86, "Si": 3.12, "Sr": 2.49}}, "notes_on_the_results": {"caution": ["In this cell, as last relaxed in r²SCAN+rVV10 by our DFT code, boron has only two neighbours within 2 Å at 2 of 6 sites. The learned potential's fast quench often leaves such atoms, which a real glass needn't have. In r²SCAN+rVV10, cells with them typically have a harmonic mode at 1,800 to 2,100 cm⁻¹, which cells without them lack."]}, "run_times": ["r²SCAN+rVV10 relaxation, perturbation theory with a field and Allen–Feldman sums in our DFT code (100 atoms): 356 s on 16 vCPUs (AMD EPYC)."]}